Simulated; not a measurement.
{"subject": "Si with Sb on 1.56% of the Si sites (7.7×10²⁰ cm⁻³)", "series": ["Dopants on 1.56% of the Si sites of Si (7.7×10²⁰ cm⁻³)", "Sb in Si"], "host": {"name": "Si", "space_group": "Fd-3m", "conventional_vectors_ang": {"a": [5.444, 0.0, 0.0], "b": [0.0, 5.444, 0.0], "c": [0.0, 0.0, 5.444]}, "about": "Its lattice was relaxed beforehand in our DFT code, with r²SCAN.", "conduction_edge_at": "0.83 of the way from Γ to X", "valence_edge_at": "Γ"}, "cell": {"about": "One neutral dopant in a periodic cell with the undoped lattice, so the dopants form an ordered array, all of them substitutional, with no pairs, clusters or compensating defects. It doesn't show whether so much can be dissolved, or how much of it would be active in a real sample. In particular, one neutral dopant can't form a negative DX centre by taking another's electron.", "formula": "Si63Sb", "nearest_dopants_apart_ang": 10.9, "vectors_ang": [[10.889, 0.0, 0.0], [0.0, 10.889, 0.0], [0.0, 0.0, 10.889]]}, "structure": {"method": "r²SCAN in VASP 6.6.1 (our patched build), on a k-mesh of 3×3×3, through Γ, with our own optimiser. PBEsol first relaxed 6 starts with no symmetry in a cell of 64 atoms: the dopant on its site, with its neighbours moved out or in, with a bond broken in either of two ways, and shaken. r²SCAN then relaxed the lowest few there, each with the symmetry that it nearly had, and the best once more with no symmetry and a bond stretched. A form with less symmetry is taken only if it's lower by about 0.03 eV. In r²SCAN, a dopant whose valence differs from the replaced atom's began with a moment, and unless one is given lost it, or was lower without it. A hybrid's own relaxation, which wasn't run, might trap a carrier that this leaves free.", "site": "Si site, beside 4 Si", "point_group": "-43m", "keeps_the_site's_symmetry": true, "dopant's_move_ang": 0.0, "bonds_ang": ["Si 2.559", "Si 2.559", "Si 2.559", "Si 2.559"], "the_replaced_atom's_bonds_ang": ["Si 2.357", "Si 2.357", "Si 2.357", "Si 2.357"], "atoms_near_the_dopant_ang": ["Sb 0.000 0.000 0.000", "Si -1.477 -1.477 -1.477", "Si -1.477 1.477 1.477", "Si 1.477 -1.477 1.477", "Si 1.477 1.477 -1.477", "Si 0.014 2.753 2.753", "Si -0.014 2.753 -2.753", "Si -0.014 -2.753 2.753", "Si 0.014 -2.753 -2.753", "Si 2.753 0.014 2.753", "Si 2.753 -0.014 -2.753", "Si 2.753 2.753 0.014", "Si 2.753 -2.753 -0.014", "Si -2.753 -0.014 2.753", "Si -2.753 0.014 -2.753", "Si -2.753 2.753 -0.014", "Si -2.753 -2.753 0.014"]}, "lattice_strain": {"method": "r²SCAN in VASP 6.6.1 (our patched build): the doped cell's stress, less the undoped cell's and corrected for the plane waves' cutoff and the forces left on its atoms, over the host's stiffness. This is the strain that would free the cell, to first order, averaged over the dopant's orientations. It includes the free carriers' own effect. The bands below are at the undoped lattice, and the gap's further change is the undoped host's under this strain, in r²SCAN.", "known_error": "Against measured lattices, for 17 dopants in Si, Ge, diamond, GaAs, GaSb and two oxides, the median error in the strain over the dopants' density was 0.25 Å³, or 9%, with every sign right, which passed our check. In those oxides, Nb's in SrTiO₃ was 1% too large, and Sn's in In₂O₃ 37% too small. It has no layered host.", "mean_linear_strain_percent": 0.247, "linear_strain_over_the_dopants'_density_ang3": 3.19, "gap's_further_change_eV": 0.013}, "bands": {"method": "Each method is a self-consistent run in VASP 6.6.1 (our patched build) on the structure above, with a Gaussian smearing of 0.08 eV and no spin–orbit coupling. Our own script unfolds its orbitals by projecting them on the host's Bloch states. A doped cell's band edge is where most of the weight of the host's edge state has gone, so the dopant's own states may lie in the gap beyond it. Where the dopant splits degenerate states, an edge or valley is the mean of those that fold onto one k-point of the cell. Changes are from the same cell with no dopant, and an edge's own shift is against the mean potential at the cores of the host's atoms beyond the dopant's neighbours. A share on an atom is that of the weight within all the atoms' spheres. Carriers count as free where over half of their orbital (or 35%, if that gives a whole number of them) lies on the host's few states nearest the edge, or nearly all on its nearest dozen, and the edge itself holds some. Two filled orbitals that share one such state evenly count as one. The plane waves reach 330 eV, with the PAW files Sb_GW and Si_GW. The undoped host's Fermi surface for that many carriers comes from fine k-meshes of its primitive cell, in the same method, at 0 K, and gives the rigid bands' values. The unfolded band's shift and slope at 4 pairs of k-points then give the values with the dopant, and those with the same carriers in a uniform background in its place. Those points lie away from the array's Bragg planes, on HSE06's surface for the nearest of 0.5, 1, 2 or 3 carriers in the cell. An ordered array also slows an orbital just by mixing in the host's states that it folds nearby, as a random alloy wouldn't. So the slope is divided by that which the same mixture of up to 14 of the nearest would have in the rigid bands. The Fermi level and the edges keep the array's repulsion between those states, except among nearly level ones, whose mean is taken. The optical mass is ne²/ε₀ωp², with ωp unscreened, so a measured plasma edge lies lower by about √ε∞. It has no enhancement by phonons. None of these functionals has the carriers' dynamical screening, which narrows a real doped crystal's gap, and only the hybrid has part of their exchange. The array folds host states near the conduction edge onto each other, and the dopant's self-consistent potential mixes them. The scattering potential is the root-mean-square matrix element between those that first become nearly level, about 0.04 eV from the edge and 0.58 Å⁻¹ apart, times the cell's volume. Where a second band is nearly level at the same wavevector, the mean includes the element with it too, which may be zero by symmetry. In the Born approximation the rate of scattering between them goes as its square. It isn't a mobility, and says nothing of scattering between other states. It's left out where the dopant mixes them strongly with further levels.", "known_error": "The masses missed our check against measured plasma energies: for 10 pairs of host and dopant, HSE06's median error was 32%, and the meta-GGAs' 19 to 34%. In HSE06, Mo in In₂O₃ got no mass, and counts as a miss. P in Ge was within 1%, Sn in In₂O₃ about 10% too light, C in GaAs 45% too heavy, and Nb in SrTiO₃ 65% too light. Two labs' masses for Al in ZnO themselves differ by a factor of 1.8. The rise of the absorption edge, or of the Fermi level over the valence edge, missed our check: for 10 donors in oxides and GaN, HSE06's was always above the measured one, by a median of 0.24 eV, or 82%, and the meta-GGAs' by 0.23 to 0.29 eV. It had the right order in 39 of the 41 pairs of one lab's samples that differ by over 0.05 eV. The gap's narrowing by carriers missed our check: for Si in β-Ga₂O₃ and Zn in GaAs, HSE06 gave only about 12% of that inferred from measurements, and the meta-GGAs about 5%. In our tests on F in ZnO and Al in Si, a cutoff of 620 eV with finer grids moved the meta-GGAs' change of gap, Fermi level and mass by at most 1%. For Al in 54 atoms of Si, a finer k-mesh moved HSE06's by 3%, 1% and under 1%. The array's shape matters. For 147 dopants in two shapes of cell, scaled to one concentration, r²SCAN's change of gap differed by a median of 0.012 eV (28% of it), and for one in ten by over 0.04 eV, or more than its own size. Between two shapes of cell, for 120 donors and acceptors in r²SCAN, the dopant's effect on the Fermi level differed by a median of 0.006 eV (2% of its depth), and for one in ten by over 0.04 eV (9%). Its effect on the mass differed by under 4% of the mass for nine in ten.", "HSE06, a screened hybrid": {"k_mesh": "2×2×2, shifted off Γ", "spin": "It was run without spin.", "outcome": "Each dopant gives 1 free electron to the host's conduction band, or 7.7×10²⁰ cm⁻³.", "undoped_gap_eV": 1.142, "gap_change_eV": -0.037, "conduction_edge": {"shift_eV": -0.074, "weight_kept_percent": 98, "on_the_dopant_percent": 5.0}, "valence_edge": {"shift_eV": -0.037, "weight_kept_percent": 99, "on_the_dopant_percent": 3.3}, "free_electrons": {"with_the_dopant": {"fermi_level_above_the_conduction_edge_eV": 0.238, "fermi_level_above_the_valence_edge_eV": 1.343, "optical_mass_in_electron_masses": 0.347, "unscreened_plasma_energy_eV": 1.76}, "undoped_in_a_uniform_background": {"gap_change_eV": -0.024, "fermi_level_above_the_conduction_edge_eV": 0.245, "optical_mass_in_electron_masses": 0.348, "unscreened_plasma_energy_eV": 1.75}, "undoped_with_rigid_bands": {"fermi_level_above_the_conduction_edge_eV": 0.243, "optical_mass_in_electron_masses": 0.35, "unscreened_plasma_energy_eV": 1.75, "states_at_the_fermi_level_per_eV_cm3": 5.8e+21}}, "band_at_the_fermi_surface": {"slope_over_the_undoped_band's": 1.01, "at_each_pair_of_k_points": [1.0, 1.0, 1.02, 1.01], "with_only_the_seven_nearest_put_down_to_the_array": 1.01, "with_the_array's_own_slowing": 0.94, "weight_kept_percent": 91, "on_the_dopant_percent": 5.8, "mostly_in_its_shell": "s", "on_the_replaced_atom_when_undoped_percent": 1.6}, "scattering_potential_for_electrons_eV_ang3": 8.0}, "r²SCAN, a meta-GGA": {"k_mesh": "6×6×6, shifted off Γ", "spin": "It was run without spin.", "outcome": "Each dopant gives 1 free electron to the host's conduction band, or 7.7×10²⁰ cm⁻³.", "undoped_gap_eV": 0.779, "gap_change_eV": -0.019, "conduction_edge": {"shift_eV": -0.06, "weight_kept_percent": 98, "on_the_dopant_percent": 4.8}, "valence_edge": {"shift_eV": -0.042, "weight_kept_percent": 99, "on_the_dopant_percent": 3.1}, "free_electrons": {"with_the_dopant": {"fermi_level_above_the_conduction_edge_eV": 0.231, "fermi_level_above_the_valence_edge_eV": 0.992, "optical_mass_in_electron_masses": 0.358, "unscreened_plasma_energy_eV": 1.73}, "undoped_in_a_uniform_background": {"gap_change_eV": -0.008, "fermi_level_above_the_conduction_edge_eV": 0.237, "optical_mass_in_electron_masses": 0.358, "unscreened_plasma_energy_eV": 1.73}, "undoped_with_rigid_bands": {"fermi_level_above_the_conduction_edge_eV": 0.237, "optical_mass_in_electron_masses": 0.358, "unscreened_plasma_energy_eV": 1.73, "states_at_the_fermi_level_per_eV_cm3": 6e+21}, "rigid_bands'_change_with_spin_orbit_coupling": {"fermi_level's_depth_eV": 0.0, "optical_mass_percent": 0}}, "band_at_the_fermi_surface": {"slope_over_the_undoped_band's": 1.0, "at_each_pair_of_k_points": [0.99, 0.99, 1.01, 1.0], "with_only_the_seven_nearest_put_down_to_the_array": 1.0, "with_the_array's_own_slowing": 0.95, "weight_kept_percent": 93, "on_the_dopant_percent": 5.5, "mostly_in_its_shell": "s", "on_the_replaced_atom_when_undoped_percent": 1.6}, "scattering_potential_for_electrons_eV_ang3": 8.0}, "TASK, a meta-GGA made for band gaps": {"k_mesh": "6×6×6, shifted off Γ", "spin": "It was run without spin.", "outcome": "Each dopant gives 1 free electron to the host's conduction band, or 7.7×10²⁰ cm⁻³.", "undoped_gap_eV": 1.024, "gap_change_eV": -0.032, "conduction_edge": {"shift_eV": -0.075, "weight_kept_percent": 97, "on_the_dopant_percent": 4.9}, "valence_edge": {"shift_eV": -0.043, "weight_kept_percent": 99, "on_the_dopant_percent": 3.1}, "free_electrons": {"with_the_dopant": {"fermi_level_above_the_conduction_edge_eV": 0.24, "fermi_level_above_the_valence_edge_eV": 1.232, "optical_mass_in_electron_masses": 0.346, "unscreened_plasma_energy_eV": 1.76}, "undoped_in_a_uniform_background": {"gap_change_eV": -0.018, "fermi_level_above_the_conduction_edge_eV": 0.248, "optical_mass_in_electron_masses": 0.345, "unscreened_plasma_energy_eV": 1.76}, "undoped_with_rigid_bands": {"fermi_level_above_the_conduction_edge_eV": 0.247, "optical_mass_in_electron_masses": 0.346, "unscreened_plasma_energy_eV": 1.76, "states_at_the_fermi_level_per_eV_cm3": 5.8e+21}}, "band_at_the_fermi_surface": {"slope_over_the_undoped_band's": 1.0, "at_each_pair_of_k_points": [0.99, 0.99, 1.01, 1.0], "with_only_the_seven_nearest_put_down_to_the_array": 1.0, "with_the_array's_own_slowing": 0.94, "weight_kept_percent": 90, "on_the_dopant_percent": 5.8, "mostly_in_its_shell": "s", "on_the_replaced_atom_when_undoped_percent": 1.6}, "scattering_potential_for_electrons_eV_ang3": 15.0}, "LAK, a meta-GGA made for gaps and bonding": {"k_mesh": "6×6×6, shifted off Γ", "spin": "It was run without spin.", "outcome": "Each dopant gives 1 free electron to the host's conduction band, or 7.7×10²⁰ cm⁻³.", "undoped_gap_eV": 1.137, "gap_change_eV": -0.022, "conduction_edge": {"shift_eV": -0.063, "weight_kept_percent": 98, "on_the_dopant_percent": 5.1}, "valence_edge": {"shift_eV": -0.041, "weight_kept_percent": 99, "on_the_dopant_percent": 3.1}, "free_electrons": {"with_the_dopant": {"fermi_level_above_the_conduction_edge_eV": 0.227, "fermi_level_above_the_valence_edge_eV": 1.341, "optical_mass_in_electron_masses": 0.373, "unscreened_plasma_energy_eV": 1.69}, "undoped_in_a_uniform_background": {"gap_change_eV": -0.004, "fermi_level_above_the_conduction_edge_eV": 0.233, "optical_mass_in_electron_masses": 0.372, "unscreened_plasma_energy_eV": 1.69}, "undoped_with_rigid_bands": {"fermi_level_above_the_conduction_edge_eV": 0.233, "optical_mass_in_electron_masses": 0.372, "unscreened_plasma_energy_eV": 1.69, "states_at_the_fermi_level_per_eV_cm3": 6.1e+21}}, "band_at_the_fermi_surface": {"slope_over_the_undoped_band's": 1.0, "at_each_pair_of_k_points": [0.98, 0.98, 1.01, 1.0], "with_only_the_seven_nearest_put_down_to_the_array": 1.0, "with_the_array's_own_slowing": 0.95, "weight_kept_percent": 92, "on_the_dopant_percent": 5.9, "mostly_in_its_shell": "s", "on_the_replaced_atom_when_undoped_percent": 1.6}, "scattering_potential_for_electrons_eV_ang3": 8.0}, "agreement": "The methods agree on the number of free carriers. At the undoped lattice the gap narrows in HSE06, r²SCAN, TASK and LAK. Against the rigid bands', the optical mass changes by no more than 8% in HSE06, r²SCAN, TASK and LAK."}, "run_times": ["PBEsol relaxation of a doped cell in VASP, 6 runs (64 atoms): 213 to 375 s each on 8 vCPUs (AMD EPYC, Intel Xeon).", "r²SCAN relaxation of a doped cell in VASP (64 atoms): 493 s on 16 vCPUs (Intel Xeon).", "r²SCAN relaxation of a doped cell in VASP (64 atoms): 1,474 s on 32 vCPUs (AMD EPYC).", "r²SCAN bands of the doped cell in VASP (64 atoms): 520 s on 16 vCPUs (AMD EPYC).", "r²SCAN stress of the doped cell in VASP (64 atoms): 396 s on 16 vCPUs (Intel Xeon).", "r²SCAN stress of the undoped cell in VASP (64 atoms): 514 s on 16 vCPUs (AMD EPYC).", "r²SCAN bands of the undoped cell in VASP (64 atoms): 481 s on 16 vCPUs (AMD EPYC).", "r²SCAN bands of the undoped cell with carriers in a uniform background in VASP (64 atoms): 470 s on 16 vCPUs (AMD EPYC).", "TASK bands of the doped cell in VASP (64 atoms): 449 s on 16 vCPUs (Intel Xeon).", "TASK bands of the undoped cell in VASP (64 atoms): 589 s on 16 vCPUs (AMD EPYC).", "TASK bands of the undoped cell with carriers in a uniform background in VASP (64 atoms): 476 s on 16 vCPUs (AMD EPYC).", "LAK bands of the doped cell in VASP (64 atoms): 512 s on 16 vCPUs (AMD EPYC).", "LAK bands of the undoped cell in VASP (64 atoms): 493 s on 16 vCPUs (AMD EPYC).", "LAK bands of the undoped cell with carriers in a uniform background in VASP (64 atoms): 545 s on 16 vCPUs (AMD EPYC).", "HSE06 bands of the doped cell in VASP (64 atoms): 1,563 s on 32 vCPUs (AMD EPYC).", "HSE06 bands of the undoped cell in VASP (64 atoms): 1,150 s on 32 vCPUs (AMD EPYC).", "HSE06 bands of the undoped cell with carriers in a uniform background in VASP (64 atoms): 1,272 s on 32 vCPUs (AMD EPYC)."]}